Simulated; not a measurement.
{"formula": "BaMgCu2Si2", "space_group": "P-3m1", "property": "optical response and colour of a metal", "method": {"name": "r²SCAN", "program": "dft", "known_error": "In our tests on 21 metals, its reflectance near 633 nm missed the measured one by 4 percentage points in the median, but by 19 to 28 in copper, TiN and AuAl₂, and in an earlier test by 38 in VN."}, "notes": ["The spectrum is that of independent particles, without local fields or spin–orbit coupling. The free electrons' damping isn't calculated, but taken as 0.1 eV. The transitions between bands are smeared by 0.1 eV, and their lifetimes, which would smooth peaks and dips, are left out.", "A reflectance is a flat surface's at normal incidence, and the colour is that of its mirror reflection in daylight. They and ε are means over polarisations. The film is free-standing and has that mean ε, and the sunlight is AM1.5G. The sphere is far smaller than the wavelength, and a value for a range is a mean over photon energy. The dip is the lowest clear local minimum from 390 to 750 nm, and its place is only rough.", "r²SCAN puts the filled d bands of Cu too high, so any transitions from them begin too low, in a true metal by some tenths of an eV.", "The lowest plasmon is taken as the first energy at which ε₁ rises through zero with an ε₂ under 2, or under 5 if that zero is sharp. The strongest peak of energy loss can lie far higher. Over 8 eV ε₁ often grazes zero, so the plasmon can be many eV wide, and another zero could have counted. Its energy hasn't been tested against measurement."], "structure": {"cell": {"a": 4.189, "c": 7.712}, "sites": [["Ba", "1a", 0, 0, 0], ["Mg", "1b", 0, 0, 0.5], ["Cu", "2d", "1/3", "2/3", 0.3487], ["Si", "2d", "1/3", "2/3", 0.6919]], "relaxed_in": "r²SCAN", "starting_structure": "a calculated one from the Alexandria database"}, "values": {"unscreened_plasma_energy_of_free_electrons_eV": 4.58, "least_unscreened_plasma_energy_over_polarisations_eV": 3.71, "polarisation_of_plasmon_and_onset": "across c", "lowest_plasmon_eV": 12.38, "interband_onset_eV": null, "reflectance_percent": {"450 nm": 44, "550 nm": 37, "633 nm": 35, "650 nm": 35}, "permittivity_at_633_nm": {"ε1": 3.8, "ε2": 9.1}, "dip_in_reflectance": {"wavelength_nm": 610, "reflectance_percent": 34}, "interband_ε2": {"0.5 eV": 40, "0.75 eV": 12, "1 eV": 12, "1.25 eV": 12, "1.5 eV": 9.2, "2 eV": 8.7, "3 eV": 14, "5 eV": 7.7}, "colour_CIELAB": {"L*": 67, "a*": 0, "b*": -8, "C*": 8}, "sunlight_absorbed_by_an_opaque_piece_percent": 50, "daylight_through_a_10_nm_film_percent": 39, "width_of_hyperbolic_range_eV": 0.0, "absorption_of_a_small_sphere_in_water_um2_per_um3": {"400 to 700 nm": 15, "700 to 1350 nm": 11}, "mean_interband_ε2_from_800_to_2500_nm": 14}, "ground_state": {"method": "r²SCAN", "program": "dft", "energy_above_hull_meV_per_atom": 77, "magnetic_order": "none"}, "notes_on_the_results": {"notes": ["The free electrons' plasma energy is 4.58 eV (5.0 across c and 3.7 along c). The plasmon is given for light polarised across c, where the crystal conducts best. That polarisation's ε₁ first rises through zero at 1.69 eV, but with an ε₂ of 6.4 that is too damped to count as a plasmon. The lowest zero that is sharp, or has little loss, is the plasmon at 12.38 eV.", "Up to 8 eV, the mean ε₂ of the transitions between bands has a local peak of 15 at 2.8 eV. For light polarised across c, the ε₂ of the transitions between bands is already over 1 at 0.3 eV, the lowest energy that is looked at, so no onset is given. A clear window, in which it stays under 1 just above the plasmon, is looked for only where the plasmon lies under 5 eV.", "At 633 nm, depending on the polarisation, it reflects 33% across c and 38% along c, a contrast of 5 points.", "Between 0.5 and 5 eV, a small sphere of it in water absorbs with its most prominent peak at 1.60 eV, where its cross-section for each volume is 21 μm² per μm³ and ε is −2.5 + 6.4i for the polarisation that absorbs most. By 5 eV that cross-section has risen further, to 72. The sphere's plasmon needs ε₁ near −3.5 and a small ε₂.", "From 2.98 eV to 4.41 eV, ε₁ is negative for one polarisation and positive for another, and that is the widest of several such stretches. But to count as hyperbolic it has to be larger in size than ε₂ in both, and no such range is 0.05 eV wide. Within that stretch it comes nearest at 3.80 eV, where ε is −2.2 + 10i across c and 6.0 + 14i along c."]}, "run_times": {"this_property": ["r²SCAN single point with independent-particle optics (6 atoms, 576 k-points, 74 bands, k·p interpolation between the k-points): 43 s on 4 vCPUs (AMD EPYC)."]}}